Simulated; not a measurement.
{"formula": "V2Co2Pd", "space_group": "P4/mbm", "property": "orbital make-up of the electronic states", "method": {"name": "r²SCAN, with Löwdin's projections of the states", "program": "our DFT code", "known_error": "In our tests on 61 crystals, our DFT code and VASP agreed within 0.05 eV on a centre and 1 point on a share nine times in ten, but another choice of orbitals often changes a share by 10 to 60% of itself, and typically moves a centre by 0.1 eV, or by 0.3 for an early metal's d and 0.7 for a metal's p."}, "notes": ["Our DFT code projects the states on free atoms' orbitals, made orthogonal by Löwdin's method, and our own script averages over energy, so counts and shares are approximate.", "A shell's centre is the mean energy of the middle 80% of its filled states, over all its element's atoms, and its marks are the means around their 10% and 90% points. Its count includes its share of the bonds, so a formally empty shell has one too.", "Energies are from the Fermi level, and states are counted down to −12 eV, or −17 for V 3d. A shell may have gaps between its marks, so its centre is a mean and needn't be a level. Weight in a distant band can pull a mark far out, and the centre too.", "Densities of states are of both spins, and are converged to about 5%, except beside narrow peaks and in dips. Those at the Fermi level are averaged over about 0.1 eV, so beside a steep edge they take in its tail.", "The rest of the states lies in shells that aren't named, such as most elements' outer s, or in no orbital, as between the atoms. Most metals' empty p shells aren't projected on, so their neighbours' counts and shares take in part of that weight.", "The remaining notes are on the crystal's structure and ground state.", "r²SCAN puts the magnetic metals Cr, Fe and Co too low in energy beside many of their compounds, so one that has been made can seem unstable, most of all where that element is among its competing phases.", "r²SCAN can give a metal moments that are too large, or that the real one lacks, and can choose the wrong order."], "values": {"filled_shells": {"V 3d": {"electrons_per_atom": 3.9, "centre_eV": -2.43, "lower_mark_eV": -4.8, "upper_mark_eV": -0.6}, "Co 3d": {"electrons_per_atom": 7.8, "centre_eV": -2.48, "lower_mark_eV": -4.3, "upper_mark_eV": -1.1}, "Pd 4d": {"electrons_per_atom": 9.2, "centre_eV": -3.76, "lower_mark_eV": -5.2, "upper_mark_eV": -1.6}}, "states_at_the_fermi_level_per_eV_per_atom": 0.67, "mean_states_per_eV_per_atom_in_ranges_from_the_fermi_level": {"−1.5 to 0 eV": 0.95, "−0.3 to 0 eV": 0.38, "0 to 0.3 eV": 1.12, "0 to 1.5 eV": 1.37}, "shares_at_the_fermi_level_percent": {"V 3d": 55, "Co 3d": 27, "Pd 4d": 9, "the rest": 9}, "states_at_the_fermi_level_per_eV_per_atom_of_its_element": {"V 3d": 0.91, "Co 3d": 0.45, "Pd 4d": 0.31}}, "structure": {"cell": {"a": 6.694, "c": 2.738}, "sites": [["V", "4g", 0.1675, 0.6675, 0], ["Co", "4h", 0.3686, 0.8686, 0.5], ["Pd", "2b", 0, 0, 0.5]], "relaxed_in": "r²SCAN", "starting_structure": "a calculated one from the Alexandria database"}, "ground_state": {"method": "r²SCAN", "program": "our DFT code", "energy_above_hull_meV_per_atom": 91, "magnetic_order": "antiferromagnetic"}, "notes_on_the_results": {"notes": ["Within 1.5 eV of the Fermi level the density of states, per eV and atom and averaged over about 0.1 eV, is highest (2.20) at +1.40 eV. Within 1.5 eV of the Fermi level it is lowest (0.33) at −0.15 eV."]}, "run_times": {"this_property": ["Our DFT code, r²SCAN single point with density of states (10 atoms, 468 k-points, 2,400-point k-mesh for the density of states, spin-polarised): 1.8 min on 16 vCPUs (AMD EPYC)."]}}